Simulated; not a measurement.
{"formula": "P2Se5", "space_group": "P2_1/c", "property": "the gap in a hybrid made for molecules, with unscreened exchange at long range", "method": {"name": "a long-range corrected hybrid, starting from the crystal as relaxed in r²SCAN+rVV10", "program": "dft", "settings": {"hybrid": "LC-wPBE"}, "run_in": "LC-ωPBE", "as_run": ["The DFT code calculated the crystal as relaxed in r²SCAN+rVV10, with no atom moved, in LC-ωPBE, which has no exact exchange at short range and 100% at long range, on PBE."], "in_general": "CAM-B3LYP (Yanai et al., 2004) and LC-ωPBE (Vydrov and Scuseria, 2006) lack a crystal's screening. Spin–orbit coupling and zero-point motion are left out. Allowing for those, in our tests CAM-B3LYP's gaps were 1 to 3 eV too wide in semiconductors and main-group oxides, and LC-ωPBE's 4 to 5, reaching 5 and 7 with partly filled d shells. CAM-B3LYP was within about 1 eV in alkali halides and alkaline-earth fluorides. The DFT code gives the levels and the moments. Our own scripts find the band edges, taking levels between the k-mesh's points from a like hybrid of shorter range."}, "notes": ["The DFT code calculated the crystal as relaxed in r²SCAN+rVV10, with no atom moved, in LC-ωPBE, which has no exact exchange at short range and 100% at long range, on PBE."], "values": {"band_gap_by_LC-ωPBE_in_eV": 6.86}, "structure": {"cell": {"a": 6.954, "b": 20.427, "c": 5.768, "beta": 113.88}, "sites": [["P", "4e", 0.2228, 0.0475, 0.2989], ["P", "4e", 0.2289, 0.1661, 0.7131], ["Se", "4e", 0.0563, 0.692, 0.1417], ["Se", "4e", 0.0667, 0.6058, 0.432], ["Se", "4e", 0.2303, 0.055, 0.693], ["Se", "4e", 0.4906, 0.6916, 0.872], ["Se", "4e", 0.4885, 0.6053, 0.157]], "relaxed_in": "r²SCAN+rVV10", "starting_structure": "a measured one from the Crystallography Open Database"}, "notes_on_the_results": {"notes": ["Band gap (LC-ωPBE): 6.86 eV, direct, at a point near k = (0, 0, 0.45). r²SCAN+rVV10's own gap is 1.34 eV, and its least direct gap is 1.35 eV. Here k is in the reciprocal axes of the conventional cell."]}, "run_times": {"this_calculation": ["LC-ωPBE single point (28 atoms, 12 k-points): 2.9 min on 32 vCPUs (AMD EPYC).", "The DFT code, double-range-separated hybrid single point with band energies (28 atoms, 12 k-points, bands at 11 k-points): 5.0 min on 32 vCPUs (AMD EPYC).", "Together these used 4.2 vCPU-hours."]}}